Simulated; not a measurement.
{"formula": "ZrPd3Ge2", "space_group": "Pmc2_1", "property": "optical response and colour of a metal", "method": {"name": "r²SCAN", "program": "dft", "known_error": "In our tests on 21 metals, its reflectance near 633 nm missed the measured one by 4 percentage points in the median, but by 19 to 28 in copper, TiN and AuAl₂, and in an earlier test by 38 in VN."}, "notes": ["The spectrum is that of independent particles, without local fields or spin–orbit coupling. The free electrons' damping isn't calculated, but taken as 0.1 eV. The transitions between bands are smeared by 0.1 eV, and their lifetimes, which would smooth peaks and dips, are left out.", "A reflectance is a flat surface's at normal incidence, and the colour is that of its mirror reflection in daylight. They and ε are means over polarisations. The film is free-standing and has that mean ε, and the sunlight is AM1.5G. The sphere is far smaller than the wavelength, and a value for a range is a mean over photon energy.", "The lowest plasmon is taken as the first energy at which ε₁ rises through zero with an ε₂ under 2, or under 5 if that zero is sharp. The strongest peak of energy loss can lie far higher. Over 8 eV ε₁ often grazes zero, so the plasmon can be many eV wide, and another zero could have counted. Its energy hasn't been tested against measurement."], "values": {"unscreened_plasma_energy_of_free_electrons_eV": 2.7, "least_unscreened_plasma_energy_over_polarisations_eV": 2.43, "polarisation_of_plasmon_and_onset": "along a", "lowest_plasmon_eV": 16.42, "interband_onset_eV": null, "reflectance_percent": {"450 nm": 48, "550 nm": 47, "633 nm": 47, "650 nm": 48}, "permittivity_at_633_nm": {"ε1": 3.6, "ε2": 17}, "interband_ε2": {"0.5 eV": 60, "0.75 eV": 39, "1 eV": 35, "1.25 eV": 28, "1.5 eV": 24, "2 eV": 16, "3 eV": 15, "5 eV": 8.8}, "colour_CIELAB": {"L*": 74, "a*": 0, "b*": -1, "C*": 1}, "sunlight_absorbed_by_an_opaque_piece_percent": 47, "daylight_through_a_10_nm_film_percent": 27, "width_of_hyperbolic_range_eV": 0.0, "absorption_of_a_small_sphere_in_water_um2_per_um3": {"400 to 700 nm": 14, "700 to 1350 nm": 5.7}, "mean_interband_ε2_from_800_to_2500_nm": 34}, "structure": {"cell": {"a": 3.745, "b": 7.794, "c": 6.77}, "sites": [["Zr", "2a", 0, 0.0803, 0], ["Pd", "2a", 0, 0.3247, 0.4074], ["Pd", "2b", 0.5, 0.1713, 0.6875], ["Pd", "2b", 0.5, 0.3851, 0.0346], ["Ge", "2a", 0, 0.3939, 0.7623], ["Ge", "2b", 0.5, 0.1408, 0.3018]], "relaxed_in": "r²SCAN", "starting_structure": "a calculated one from the Alexandria database"}, "ground_state": {"method": "r²SCAN", "program": "dft", "energy_above_hull_meV_per_atom": 97, "magnetic_order": "none"}, "notes_on_the_results": {"notes": ["The free electrons' plasma energy is 2.70 eV (3.2 along a, 2.4 along b and 2.4 along c). The plasmon is given for light polarised along a, where the crystal conducts best. That polarisation's ε₁ first rises through zero at 1.13 eV, but with an ε₂ of 28 that is too damped to count as a plasmon. The lowest zero that is sharp, or has little loss, is the plasmon at 16.42 eV.", "For light polarised along a, the ε₂ of the transitions between bands is already over 1 at 0.3 eV, the lowest energy that is looked at, so no onset is given. A clear window, in which it stays under 1 just above the plasmon, is looked for only where the plasmon lies under 5 eV.", "At 633 nm, depending on the polarisation, it reflects 51% along a, 44% along b and 47% along c, a contrast of 7 points.", "The absorption of a small sphere of it in water has no strong, clear peak between 0.5 and 5 eV, but rises to 56 μm² per μm³ by 5 eV. The sphere's plasmon needs ε₁ near −3.5 and a small ε₂.", "From 3.27 eV to 4.48 eV, ε₁ is negative for one polarisation and positive for another, and that is the widest of several such stretches. But to count as hyperbolic it has to be larger in size than ε₂ in both, and no such range is 0.05 eV wide. Within that stretch it comes nearest at 3.44 eV, where ε is −0.35 + 12i along a, 3.2 + 13i along b and −0.84 + 14i along c."]}, "run_times": {"this_property": ["r²SCAN single point with independent-particle optics (12 atoms, 320 k-points, 160-point k-mesh for the optics, 196 bands, k·p interpolation between the k-points): 5.1 min on 4 vCPUs (Intel Xeon)."]}}